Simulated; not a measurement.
{"formula": "VNi3Rh", "space_group": "Cm", "property": "plasma frequency and Fermi velocity", "method": {"name": "r²SCAN", "program": "The DFT code and BoltzTraP2 26.3.1", "known_error": "In our tests on 28 metals, its plasma frequencies missed the measured ones by 13% in the median and were mostly too high, most of all in the magnets Fe and FeSn, at 1.7 and 2.6 times the measured."}, "notes": ["BoltzTraP2 interpolated the bands from 922 irreducible k-points. The sums over the Fermi surface are at 300 K, without spin–orbit coupling. The plasma frequency is Drude's, unscreened. All electrons are taken to have one mean free path λ, which isn't calculated. Correlations that make electrons heavier are left out.", "These are the figures of the magnetic order that is given, and can change much with that order.", "The remaining notes are on the crystal's structure and ground state.", "r²SCAN can give a metal moments that are too large, or that the real one lacks, and can choose the wrong order."], "values": {"plasma_frequency_eV": 3.22, "rms_fermi_velocity_1e5_m_per_s": 2.05, "resistivity_times_mean_free_path_1e-16_ohm_m2": 11.4, "lowest_plasma_frequency_eV": 2.97, "highest_plasma_frequency_eV": 3.55, "resistivity_times_mean_free_path_along_best_axis_1e-16_ohm_m2": 9.54, "resistivity_times_mean_free_path_along_worst_axis_1e-16_ohm_m2": 13.1, "spin_polarisation_of_current_percent": 25}, "structure": {"cell": {"a": 8.011, "b": 3.562, "c": 5.662, "beta": 134.02}, "sites": [["V", "2a", 0, 0, 0], ["Ni", "2a", 0.1895, 0, 0.5801], ["Ni", "2a", 0.4025, 0, 0.2051], ["Ni", "2a", 0.7939, 0, 0.3976], ["Rh", "2a", 0.5984, 0, 0.8022]], "relaxed_in": "r²SCAN", "starting_structure": "a calculated one from the Alexandria database"}, "ground_state": {"method": "r²SCAN", "program": "dft", "energy_above_hull_meV_per_atom": 65, "magnetic_order": "ferromagnetic"}, "notes_on_the_results": {"notes": ["The plasma frequency is 3.55 eV along b, 3.12 at 3° from c and 2.97 at 3° from the normal to the bc plane, with a root mean square of 3.22.", "The resistivity times λ is 9.54 × 10⁻¹⁶ Ω m² along b, 12.1 at 13° from c and 13.1 at 13° from the normal to the bc plane, with a harmonic mean of 11.4.", "The mean plasma frequency is 2.54 eV for the majority spin and 1.98 eV for the minority spin, which add in squares. In these sums the two spins have 0.30 and 0.80 states per eV and atom, with root-mean-square velocities of 3.12 and 1.48 × 10⁵ m/s. With one relaxation time, the current's spin polarisation is 25%, in favour of the majority spin."]}, "run_times": {"this_property": ["r²SCAN single point with band energies, 4 runs (5 atoms, 1,620 k-points, spin-polarised): from 21 s (bands at 320 k-points) to 27 s (bands at 461 k-points) on 16 vCPUs (AMD EPYC), summing to 97 s.", "BoltzTraP2, band interpolation and Boltzmann transport, 2 runs (5 atoms, 10 bands): 7 s (352 irreducible k-points) and 8 s (922 irreducible k-points) on 4 vCPUs (Intel Xeon).", "Together these used 27 vCPU-minutes."]}}